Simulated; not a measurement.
{"formula": "HfBe", "space_group": "Cmcm", "property": "plasma frequency and Fermi velocity", "method": {"name": "r²SCAN", "program": "The DFT code and BoltzTraP2 26.3.1", "known_error": "In our tests on 28 metals, its plasma frequencies missed the measured ones by 13% in the median and were mostly too high, most of all in the magnets Fe and FeSn, at 1.7 and 2.6 times the measured."}, "notes": ["BoltzTraP2 interpolated the bands from 516 irreducible k-points. The sums over the Fermi surface are at 300 K, without spin–orbit coupling. The plasma frequency is Drude's, unscreened. All electrons are taken to have one mean free path λ, which isn't calculated. Correlations that make electrons heavier are left out.", "These are the figures of the magnetic order that is given, and can change much with that order.", "The remaining notes are on the crystal's structure and ground state.", "A real form can lie above another if it is made at high pressure or temperature. DFT can also misrank two forms, as r²SCAN puts rutile above anatase, and hcp Co above bcc."], "caution": "The crystal's structure or ground state is in some doubt; see the notes after the results.", "values": {"plasma_frequency_eV": 4.62, "rms_fermi_velocity_1e5_m_per_s": 3.9, "resistivity_times_mean_free_path_1e-16_ohm_m2": 9.91, "lowest_plasma_frequency_eV": 3.54, "highest_plasma_frequency_eV": 5.57, "resistivity_times_mean_free_path_along_best_axis_1e-16_ohm_m2": 7.21, "resistivity_times_mean_free_path_along_worst_axis_1e-16_ohm_m2": 16.5, "spin_polarisation_of_current_percent": 18}, "structure": {"cell": {"a": 3.317, "b": 10.032, "c": 3.729}, "sites": [["Hf", "4c", 0, 0.1503, 0.25], ["Be", "4c", 0, 0.439, 0.25]], "relaxed_in": "r²SCAN", "starting_structure": "a calculated one from the Materials Project"}, "ground_state": {"method": "r²SCAN", "program": "dft", "energy_above_hull_meV_per_atom": 45, "magnetic_order": "ferromagnetic", "kind_of_order_is_decided_in_this_method": false}, "notes_on_the_results": {"notes": ["The plasma frequency is 5.57 eV along a, 4.52 along c and 3.54 along b, with a root mean square of 4.62.", "The resistivity times λ is 7.21 × 10⁻¹⁶ Ω m² along a, 9.66 along c and 16.5 along b, with a harmonic mean of 9.91.", "The mean plasma frequency is 3.55 eV for the majority spin and 2.96 eV for the minority spin, which add in squares. In these sums the two spins have 0.30 and 0.54 states per eV and atom, with root-mean-square velocities of 5.02 and 3.11 × 10⁵ m/s. With one relaxation time, the current's spin polarisation is 18%, in favour of the majority spin.", "The remaining notes are on the crystal's structure and ground state.", "Another structure of this formula, one built by analogy in space group Pm-3m, lies 7 meV per atom below the crystal.", "The magnetic order is undecided, since the lowest states are too close to rank with confidence. DFT often gives a metal weak moments that the real one lacks, so this one's may not be real."]}, "run_times": {"this_property": ["r²SCAN single point with band energies, 3 runs (4 atoms, 3,600 k-points, spin-polarised): from 14 s (bands at 216 k-points) to 17 s (bands at 320 k-points) on 16 vCPUs (AMD EPYC), summing to 45 s.", "BoltzTraP2, band interpolation and Boltzmann transport, 2 runs (4 atoms, 8 bands): 7 s (216 irreducible k-points) and 8 s (516 irreducible k-points) on 4 vCPUs (AMD EPYC).", "Together these used 13 vCPU-minutes."]}}